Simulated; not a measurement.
{"series": "Responses to fields and strains: Al0.67Sc0.33N with 3n Hf on cation sites and n cation vacancies, in a cell of 48 formula units, stress-free", "what_changes": "the number n", "about": "These values are gathered from the members' own records, and the series may have further members that aren't given here. A pair of members is compared in the methods that have both. The methods disagree on it if two put it in opposite orders, each by more than any stated margin, and it's otherwise too close to tell if one is within that margin. Signs are counted likewise. A percentage is null where the mean size is within the margin. Agreement between methods doesn't show that they're right.", "quantities": [{"quantity": "the wurtzite phase's static permittivity along c", "methods_and_checks": ["DFT, for one domain at 0 K, from structures that the learned potential PET-MAD proposed. Each functional has its own relaxations. Against measurements, the static permittivity of stress-free cells in r²SCAN+rVV10 had errors of −35 to +15% (9 values) in AlN and its alloys."], "members": [{"member": "n = 0 (Al32Sc16N48)", "r²SCAN+rVV10": 12.93, "r²SCAN": 12.89, "PBEsol": 13.91, "LDA": 13.76, "HSE06": 12.78}, {"member": "n = 1 (Al28Sc16Hf3N48)", "r²SCAN+rVV10": 14.26, "r²SCAN": 14.22, "PBEsol": 15.53, "LDA": 15.43, "HSE06": 14.08}, {"member": "n = 2 (Al24Sc16Hf6N48)", "r²SCAN+rVV10": 19.16, "r²SCAN": 18.99, "PBEsol": 22.42, "LDA": 22.88, "HSE06": 19.07}, {"member": "n = 3 (Al20Sc16Hf9N48)", "r²SCAN+rVV10": 30.98, "r²SCAN": 27.95, "HSE06": 32.73}], "agreement": {"margin": 0.05, "all methods": {"on_each_member's_sign": {"agree": 4, "disagree": 0}, "on_each_pair's_order": {"agree": 6, "disagree": 0}}, "r²SCAN against r²SCAN+rVV10": {"on_each_member's_sign": {"agree": 4, "disagree": 0}, "on_each_pair's_order": {"agree": 6, "disagree": 0}, "mean_difference": -0.82, "mean_absolute_difference_as_percent_of_the_mean_size": 4.2, "mean_absolute_difference_in_changes_between_members_as_percent_of_their_mean_size": 15.4}, "HSE06 against r²SCAN+rVV10": {"on_each_member's_sign": {"agree": 4, "disagree": 0}, "on_each_pair's_order": {"agree": 6, "disagree": 0}, "mean_difference": 0.332, "mean_absolute_difference_as_percent_of_the_mean_size": 2.8, "mean_absolute_difference_in_changes_between_members_as_percent_of_their_mean_size": 9.9}, "PBEsol against r²SCAN+rVV10": {"on_each_member's_sign": {"agree": 3, "disagree": 0}, "on_each_pair's_order": {"agree": 3, "disagree": 0}, "mean_difference": 1.84, "mean_absolute_difference_as_percent_of_the_mean_size": 11.9, "mean_absolute_difference_in_changes_between_members_as_percent_of_their_mean_size": 36.6}, "LDA against r²SCAN+rVV10": {"on_each_member's_sign": {"agree": 3, "disagree": 0}, "on_each_pair's_order": {"agree": 3, "disagree": 0}, "mean_difference": 1.91, "mean_absolute_difference_as_percent_of_the_mean_size": 12.3, "mean_absolute_difference_in_changes_between_members_as_percent_of_their_mean_size": 46.4}}}, {"quantity": "the wurtzite phase's e33, in C/m²", "methods_and_checks": ["DFT, for one domain at 0 K, from structures that the learned potential PET-MAD proposed. Each functional has its own relaxations. Against measurements, the constants e of stress-free cells in r²SCAN+rVV10 had errors of −13 to +24% (14 values) in AlN and its alloys."], "members": [{"member": "n = 0 (Al32Sc16N48)", "r²SCAN+rVV10": 2.52, "r²SCAN": 2.41, "PBEsol": 2.69, "LDA": 2.85, "HSE06": 2.53}, {"member": "n = 1 (Al28Sc16Hf3N48)", "r²SCAN+rVV10": 2.69, "r²SCAN": 2.57, "PBEsol": 2.95, "LDA": 3.14, "HSE06": 2.7}, {"member": "n = 2 (Al24Sc16Hf6N48)", "r²SCAN+rVV10": 3.42, "r²SCAN": 3.29, "PBEsol": 4.01, "LDA": 4.32, "HSE06": 3.44}, {"member": "n = 3 (Al20Sc16Hf9N48)", "r²SCAN+rVV10": 5.17, "r²SCAN": 4.67, "HSE06": 5.41}], "agreement": {"margin": 0.015, "all methods": {"on_each_member's_sign": {"agree": 4, "disagree": 0}, "on_each_pair's_order": {"agree": 6, "disagree": 0}}, "r²SCAN against r²SCAN+rVV10": {"on_each_member's_sign": {"agree": 4, "disagree": 0}, "on_each_pair's_order": {"agree": 6, "disagree": 0}, "mean_difference": -0.215, "mean_absolute_difference_as_percent_of_the_mean_size": 6.2, "mean_absolute_difference_in_changes_between_members_as_percent_of_their_mean_size": 13.6}, "HSE06 against r²SCAN+rVV10": {"on_each_member's_sign": {"agree": 4, "disagree": 0}, "on_each_pair's_order": {"agree": 6, "disagree": 0}, "mean_difference": 0.07, "mean_absolute_difference_as_percent_of_the_mean_size": 2.0, "mean_absolute_difference_in_changes_between_members_as_percent_of_their_mean_size": 8.1}, "PBEsol against r²SCAN+rVV10": {"on_each_member's_sign": {"agree": 3, "disagree": 0}, "on_each_pair's_order": {"agree": 3, "disagree": 0}, "mean_difference": 0.34, "mean_absolute_difference_as_percent_of_the_mean_size": 11.8, "mean_absolute_difference_in_changes_between_members_as_percent_of_their_mean_size": 46.7}, "LDA against r²SCAN+rVV10": {"on_each_member's_sign": {"agree": 3, "disagree": 0}, "on_each_pair's_order": {"agree": 3, "disagree": 0}, "mean_difference": 0.56, "mean_absolute_difference_as_percent_of_the_mean_size": 19.5, "mean_absolute_difference_in_changes_between_members_as_percent_of_their_mean_size": 63.3}}}, {"quantity": "the wurtzite phase's d33 with its plane clamped, in pm/V", "methods_and_checks": ["DFT, for one domain at 0 K, from structures that the learned potential PET-MAD proposed. Each functional has its own relaxations. Against measurements, the constants d of stress-free cells in r²SCAN+rVV10 had errors of −22 to +28% (9 values) in AlN and its alloys."], "members": [{"member": "n = 0 (Al32Sc16N48)", "r²SCAN+rVV10": 12.06, "r²SCAN": 11.32, "PBEsol": 14.52, "LDA": 15.29, "HSE06": 12.17}, {"member": "n = 1 (Al28Sc16Hf3N48)", "r²SCAN+rVV10": 14.22, "r²SCAN": 13.34, "PBEsol": 18.08, "LDA": 19.07, "HSE06": 14.43}, {"member": "n = 2 (Al24Sc16Hf6N48)", "r²SCAN+rVV10": 20.24, "r²SCAN": 19.27, "PBEsol": 29.15, "LDA": 31.26, "HSE06": 20.78}, {"member": "n = 3 (Al20Sc16Hf9N48)", "r²SCAN+rVV10": 40.31, "r²SCAN": 35.69, "HSE06": 43.99}], "agreement": {"margin": 0.05, "all methods": {"on_each_member's_sign": {"agree": 4, "disagree": 0}, "on_each_pair's_order": {"agree": 6, "disagree": 0}}, "r²SCAN against r²SCAN+rVV10": {"on_each_member's_sign": {"agree": 4, "disagree": 0}, "on_each_pair's_order": {"agree": 6, "disagree": 0}, "mean_difference": -1.8, "mean_absolute_difference_as_percent_of_the_mean_size": 8.3, "mean_absolute_difference_in_changes_between_members_as_percent_of_their_mean_size": 12.9}, "HSE06 against r²SCAN+rVV10": {"on_each_member's_sign": {"agree": 4, "disagree": 0}, "on_each_pair's_order": {"agree": 6, "disagree": 0}, "mean_difference": 1.14, "mean_absolute_difference_as_percent_of_the_mean_size": 5.2, "mean_absolute_difference_in_changes_between_members_as_percent_of_their_mean_size": 12.2}, "PBEsol against r²SCAN+rVV10": {"on_each_member's_sign": {"agree": 3, "disagree": 0}, "on_each_pair's_order": {"agree": 3, "disagree": 0}, "mean_difference": 5.08, "mean_absolute_difference_as_percent_of_the_mean_size": 32.7, "mean_absolute_difference_in_changes_between_members_as_percent_of_their_mean_size": 78.9}, "LDA against r²SCAN+rVV10": {"on_each_member's_sign": {"agree": 3, "disagree": 0}, "on_each_pair's_order": {"agree": 3, "disagree": 0}, "mean_difference": 6.37, "mean_absolute_difference_as_percent_of_the_mean_size": 41.1, "mean_absolute_difference_in_changes_between_members_as_percent_of_their_mean_size": 95.2}}}, {"quantity": "the wurtzite phase's thickness coupling kt², in %", "methods_and_checks": ["DFT, for one domain at 0 K, from structures that the learned potential PET-MAD proposed. Each functional has its own relaxations. Against measurements, the coupling of stress-free cells in r²SCAN+rVV10 had errors of −4 to +94% (7 values) in AlN and its alloys."], "members": [{"member": "n = 0 (Al32Sc16N48)", "r²SCAN+rVV10": 21.0, "r²SCAN": 19.3, "PBEsol": 24.0, "LDA": 26.4, "HSE06": 21.4}, {"member": "n = 1 (Al28Sc16Hf3N48)", "r²SCAN+rVV10": 23.3, "r²SCAN": 21.4, "PBEsol": 28.0, "LDA": 30.5, "HSE06": 23.8}, {"member": "n = 2 (Al24Sc16Hf6N48)", "r²SCAN+rVV10": 29.0, "r²SCAN": 27.4, "PBEsol": 37.1, "LDA": 40.0, "HSE06": 29.8}, {"member": "n = 3 (Al20Sc16Hf9N48)", "r²SCAN+rVV10": 43.2, "r²SCAN": 40.2, "HSE06": 45.1}], "agreement": {"margin": 0.15, "all methods": {"on_each_member's_sign": {"agree": 4, "disagree": 0}, "on_each_pair's_order": {"agree": 6, "disagree": 0}}, "r²SCAN against r²SCAN+rVV10": {"on_each_member's_sign": {"agree": 4, "disagree": 0}, "on_each_pair's_order": {"agree": 6, "disagree": 0}, "mean_difference": -2.05, "mean_absolute_difference_as_percent_of_the_mean_size": 7.0, "mean_absolute_difference_in_changes_between_members_as_percent_of_their_mean_size": 6.1}, "HSE06 against r²SCAN+rVV10": {"on_each_member's_sign": {"agree": 4, "disagree": 0}, "on_each_pair's_order": {"agree": 6, "disagree": 0}, "mean_difference": 0.9, "mean_absolute_difference_as_percent_of_the_mean_size": 3.1, "mean_absolute_difference_in_changes_between_members_as_percent_of_their_mean_size": 6.6}, "PBEsol against r²SCAN+rVV10": {"on_each_member's_sign": {"agree": 3, "disagree": 0}, "on_each_pair's_order": {"agree": 3, "disagree": 0}, "mean_difference": 5.27, "mean_absolute_difference_as_percent_of_the_mean_size": 21.6, "mean_absolute_difference_in_changes_between_members_as_percent_of_their_mean_size": 63.8}, "LDA against r²SCAN+rVV10": {"on_each_member's_sign": {"agree": 3, "disagree": 0}, "on_each_pair's_order": {"agree": 3, "disagree": 0}, "mean_difference": 7.87, "mean_absolute_difference_as_percent_of_the_mean_size": 32.2, "mean_absolute_difference_in_changes_between_members_as_percent_of_their_mean_size": 70.0}}}, {"quantity": "the wurtzite phase's C33, in GPa", "methods_and_checks": ["DFT, for one domain at 0 K, from structures that the learned potential PET-MAD proposed. Each functional has its own relaxations. Against measurements, the stiffness of stress-free cells in r²SCAN+rVV10 had errors of −16 to +14% (19 values) in AlN and its alloys."], "members": [{"member": "n = 0 (Al32Sc16N48)", "r²SCAN+rVV10": 209.0, "r²SCAN": 213.0, "PBEsol": 185.0, "LDA": 187.0, "HSE06": 208.0}, {"member": "n = 1 (Al28Sc16Hf3N48)", "r²SCAN+rVV10": 189.0, "r²SCAN": 193.0, "PBEsol": 163.0, "LDA": 165.0, "HSE06": 187.0}, {"member": "n = 2 (Al24Sc16Hf6N48)", "r²SCAN+rVV10": 169.0, "r²SCAN": 171.0, "PBEsol": 138.0, "LDA": 138.0, "HSE06": 166.0}, {"member": "n = 3 (Al20Sc16Hf9N48)", "r²SCAN+rVV10": 128.0, "r²SCAN": 131.0, "HSE06": 123.0}], "agreement": {"margin": 1.5, "all methods": {"on_each_member's_sign": {"agree": 4, "disagree": 0}, "on_each_pair's_order": {"agree": 6, "disagree": 0}}, "r²SCAN against r²SCAN+rVV10": {"on_each_member's_sign": {"agree": 4, "disagree": 0}, "on_each_pair's_order": {"agree": 6, "disagree": 0}, "mean_difference": 3.25, "mean_absolute_difference_as_percent_of_the_mean_size": 1.9, "mean_absolute_difference_in_changes_between_members_as_percent_of_their_mean_size": 2.7}, "HSE06 against r²SCAN+rVV10": {"on_each_member's_sign": {"agree": 4, "disagree": 0}, "on_each_pair's_order": {"agree": 6, "disagree": 0}, "mean_difference": -2.75, "mean_absolute_difference_as_percent_of_the_mean_size": 1.6, "mean_absolute_difference_in_changes_between_members_as_percent_of_their_mean_size": 4.9}, "PBEsol against r²SCAN+rVV10": {"on_each_member's_sign": {"agree": 3, "disagree": 0}, "on_each_pair's_order": {"agree": 3, "disagree": 0}, "mean_difference": -27.0, "mean_absolute_difference_as_percent_of_the_mean_size": 14.3, "mean_absolute_difference_in_changes_between_members_as_percent_of_their_mean_size": 17.5}, "LDA against r²SCAN+rVV10": {"on_each_member's_sign": {"agree": 3, "disagree": 0}, "on_each_pair's_order": {"agree": 3, "disagree": 0}, "mean_difference": -25.7, "mean_absolute_difference_as_percent_of_the_mean_size": 13.6, "mean_absolute_difference_in_changes_between_members_as_percent_of_their_mean_size": 22.5}}}]}